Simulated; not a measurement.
{"formula": "YPt2Ge", "space_group": "Pnma", "property": "plasma frequency and Fermi velocity", "method": {"name": "r²SCAN", "program": "The DFT code and BoltzTraP2 26.3.1", "known_error": "In our tests on 28 metals, its plasma frequencies missed the measured ones by 13% in the median and were mostly too high, most of all in the magnets Fe and FeSn, at 1.7 and 2.6 times the measured."}, "notes": ["BoltzTraP2 interpolated the bands from 833 irreducible k-points. The sums over the Fermi surface are at 300 K, without spin–orbit coupling. The plasma frequency is Drude's, unscreened. All electrons are taken to have one mean free path λ, which isn't calculated. Correlations that make electrons heavier are left out."], "values": {"plasma_frequency_eV": 2.69, "rms_fermi_velocity_1e5_m_per_s": 3.92, "resistivity_times_mean_free_path_1e-16_ohm_m2": 29.0, "lowest_plasma_frequency_eV": 2.12, "highest_plasma_frequency_eV": 3.12, "resistivity_times_mean_free_path_along_best_axis_1e-16_ohm_m2": 22.9, "resistivity_times_mean_free_path_along_worst_axis_1e-16_ohm_m2": 44.9}, "structure": {"cell": {"a": 7.362, "b": 7.045, "c": 5.622}, "sites": [["Y", "4c", 0.0262, 0.25, 0.1429], ["Pt", "8d", 0.187, 0.0511, 0.5819], ["Ge", "4c", 0.3806, 0.25, 0.8596]], "relaxed_in": "r²SCAN", "starting_structure": "a calculated one, made by putting other elements into a structure from the Materials Project or the Crystallography Open Database and relaxing it with the learned potential PET-OMat"}, "ground_state": {"method": "r²SCAN", "program": "dft", "energy_above_hull_meV_per_atom": 0, "magnetic_order": "none"}, "notes_on_the_results": {"notes": ["The plasma frequency is 3.12 eV along b, 2.74 along c and 2.12 along a, with a root mean square of 2.69. On their own k-mesh, these sums have 0.33 states per eV and atom at the Fermi level.", "The resistivity times λ is 22.9 × 10⁻¹⁶ Ω m² along b, 26.6 along c and 44.9 along a, with a harmonic mean of 29.0."]}, "run_times": {"this_property": ["r²SCAN single point with band energies, 7 runs (16 atoms, 160 k-points): from 16 s (bands at 54 k-points) to 2.7 min (bands at 320 k-points) on 16 vCPUs (Intel Xeon), summing to 7.3 min.", "BoltzTraP2, band interpolation and Boltzmann transport, 4 runs (16 atoms): from 2 s (4 bands, 54 irreducible k-points) to 5 s (5 bands, 833 irreducible k-points) on 4 vCPUs (AMD EPYC), summing to 13 s.", "Together these used 2.0 vCPU-hours."]}}